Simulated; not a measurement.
{"formula": "CdIn4As4S", "space_group": "R3m", "property": "a calculation that gave no result", "of": {"calculation": "a switching path"}, "method": {"name": "a switching path, for the crystal as relaxed in r²SCAN+rVV10", "program": "The DFT code for the ground state"}, "caution": "The crystal's structure or ground state is in some doubt; see the notes after the results.", "structure": {"cell": {"a": 4.275, "c": 52.262}, "sites": [["Cd", "3a", 0, 0, 0], ["In", "3a", 0, 0, 0.1996], ["In", "3a", 0, 0, 0.3983], ["In", "3a", 0, 0, 0.6003], ["In", "3a", 0, 0, 0.7988], ["As", "3a", 0, 0, 0.1489], ["As", "3a", 0, 0, 0.5496], ["As", "3a", 0, 0, 0.7481], ["As", "3a", 0, 0, 0.9504], ["S", "3a", 0, 0, 0.3504]], "relaxed_in": "r²SCAN+rVV10", "starting_structure": "a calculated one from the Materials Project"}, "ground_state": {"method": "r²SCAN+rVV10", "program": "dft", "energy_above_hull_meV_per_atom": 13, "magnetic_order": "none"}, "notes_on_the_results": {"notes": ["The polarisation would be the change from a reference, a non-polar structure halfway to the reversed crystal, and each one that DFT was given couldn't be relaxed, or changed too far as it relaxed. The search found only far references, which take a large shear, or a shift of over 1.2 Å for some atom or 0.56 Å as a root mean square. A real crystal may well not switch by so long a route.", "The remaining notes are on the crystal's structure and ground state.", "In r²SCAN+rVV10, a gap as narrow as this crystal's is often half the real one, or less."]}, "run_times": {"this_calculation": ["r²SCAN+rVV10 relaxation, 3 runs (10 atoms): from 19 s (405 k-points, 3 steps) to 37 s (100 k-points, 17 steps) on 16 vCPUs (AMD EPYC), summing to 76 s."]}}